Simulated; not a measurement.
{"formula": "SnSe", "space_group": "Pnma", "property": "Mössbauer parameters", "of": {"nucleus": "119Sn"}, "method": {"name": "r²SCAN+rVV10", "program": "dft", "known_error": "In our tests its isomer shifts missed 27 measured ones by 0.12 mm/s on average, and its splittings were typically a quarter off, and too large for tin(II)."}, "notes": ["The parameters are for atoms at rest. The splitting has the sign of eQVzz, for the excited nucleus's tabulated quadrupole moment Q of −132 mb (Stone, IAEA, INDC(NDS)-0833, 2021).", "The isomer shift is against CaSnO₃ or SnO₂, from the density at the nucleus by a straight line that is fitted to measured shifts. How well it ranks similar crystals hasn't been tested.", "Spin–orbit coupling is left out, which can move the gradients at and beside Sn. In our tests it moved some heavy elements' by next to nothing, and Bi's in Bi₂Se₃ by over half."], "caution": "The crystal's structure or ground state is in some doubt; see the notes after the results.", "values": {"sites": {"Sn": {"isomer_shift_mm_per_s": 3.29, "quadrupole_splitting_mm_per_s": 0.97, "Vzz_1e21_V_per_m2": -11.5, "asymmetry": 0.32, "Vzz_axis": "at 45° to its shortest bond (to Se)"}}}, "structure": {"cell": {"a": 11.528, "b": 4.121, "c": 4.576}, "sites": [["Sn", "4c", 0.1179, 0.25, 0.1161], ["Se", "4c", 0.3536, 0.25, 0.0145]], "relaxed_in": "r²SCAN+rVV10", "starting_structure": "a calculated one from the Materials Project"}, "ground_state": {"method": "r²SCAN+rVV10", "program": "dft", "energy_above_hull_meV_per_atom": 0, "magnetic_order": "none"}, "notes_on_the_results": {"notes": ["By Löwdin's projections, Sn's valence shell holds 1.79 s and 1.86 p electrons, of which the p orbital along the axis of Vzz holds 0.72 electrons, and the two across it 0.57 each on average. These counts move charge from anions to cations, so they compare only between sites with like neighbours, and to about 0.03 electron. So small an imbalance says little about the gradient. In a few test crystals an s electron was worth about +3.6 mm/s of shift, and a p electron −0.4.", "The remaining notes are on the crystal's structure and ground state.", "At its size, the gap in r²SCAN+rVV10 is typically 20 to 40% too narrow, by our tests, and can be under half the real one."]}, "run_times": {"this_property": ["r²SCAN+rVV10 single point with electric field gradients (8 atoms, 192 k-points): 9 s on 4 vCPUs (AMD EPYC).", "r²SCAN+rVV10 single point (8 atoms, 192 k-points): 33 s on 4 vCPUs (AMD EPYC).", "Together these used 2.8 vCPU-minutes."]}}